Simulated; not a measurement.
{"material": "amorphous Al₀.₈Ca₀.₂O₁.₄ on monolayer WSe₂", "family": "amorphous insulators on monolayer channels", "design": {"channel": "WSe2", "host": "Al", "guest": "Ca", "share": 0.2, "nitrogen": 0}, "what": "one periodic stack of amorphous Al₀.₈Ca₀.₂O₁.₄ and monolayer WSe₂, with two interfaces", "formula": "Al48Ca12W12H8O88Se24", "method": "A stack is periodic, with one perfect trigonal prismatic sheet of 12 formula units between the two faces of a film of the insulator. The film was melted and quenched alone by the learned potential PET-MAD, with every mass set to 25 u, and four hydrogens on each face, which extra anions balance (two H₂O in an oxide). Restraints kept it within 21 Å, the anions apart, and each hydrogen on an anion near its face. That potential, with D3's dispersion, laid the sheet on the film and set the stack's height. Then r²SCAN+rVV10 relaxed its atoms for up to about eight steps at Γ, and r²SCAN at one other k-point lined up the sheet and the film's middle by the potentials at their atoms. The insulator's edges are medians over 6 cells of the glass alone, which PET-MAD quenched and r²SCAN relaxed. They are from PBE0 with 1/ε∞ of exact exchange, in one snapshot of PET-MAD's zero-point and 300 K vibrations. The sheet is cut from the 2H crystal, as r²SCAN+rVV10 relaxes that. Its edges are the free sheet's in HSE06, each moved as spin–orbit coupling moves r²SCAN's. The code is our DFT code, but for the crystal, the spin–orbit shifts and the glass's ε∞, which are VASP's.", "check_against_measurements": {"summary": "This method failed its check, against 20 barriers for holes by photoemission on MoS₂ and WS₂ of one or more layers. A change of insulator was 1.31 eV off (root mean square), where 0.5 was allowed and predicting no change gives 1.28. The values were 1.0 eV off, and the worst, one each of TiO₂ and ZnO, 2.5 eV. Three changes of channel on silica were 0.95 eV off, against 0.57. Six conduction edges by internal photoemission were from 0.4 eV too low to 1.4 eV too high. These figures are from before hydrogen was tethered to the anions in the melt. The channel's gap, which the barrier for electrons subtracts, is unchecked, as are the density, the permittivity and the bonds.", "properties": {}}, "caveats": ["The barriers rest on the dipoles of the film's faces, which the potential and the assumed amount of hydrogen set, and the standard errors leave that out. The potential feels no long-range field, and nothing keeps a film unpolarised. So a stack's barriers are for the film's middle, between faces whose own can differ by 2 eV. An insulator that is grown on a sheet may meet it quite differently, and its screening of the sheet's gap isn't included.", "A stack has a gap if r²SCAN gives it over 0.3 eV at its one k-point. The others are averaged in, and the mean is unsound if they are the majority.", "By our own rule, a cell is partly crystallised if its cations' strongest Bragg peak is over half a perfect crystal's. Glassy ones have 0.15 to 0.4 of it, and some lie between.", "The hybrid's gaps of these glasses can miss those of real films by about 2 eV either way. Silica's is 9.9 eV against a measured 8.9 (Afanas'ev and Stesmans, 2000).", "The quick quench leaves defects in some films, such as molecules of water, or silicon with under four anions."], "this_stack": {"electron_barrier_ev": 1.554, "hole_barrier_ev": 3.677, "r2scan_gap_at_one_k_point_ev": 2.276}, "mean_of_all_stacks": {"electron_barrier_ev": 1.99, "hole_barrier_ev": 3.234, "percent_with_a_gap": 100.0}, "partly_crystallised": false, "strongest_bragg_peak_of_the_cations": 0.187, "closest_pair_across_without_hydrogen": {"atoms": "Se–O", "angstrom": 2.93}, "hydrogens_on_no_anion": 0, "oxygens_with_two_or_more_hydrogens": 1, "quench_ps": 14.7, "structure_from_learned_potential": {"lattice_angstrom": [[11.424, 0.0, 0.0], [-5.712, 9.894, 0.0], [0.0, 0.0, 25.899]], "sites_fractional": [["W", 0.1648, 0.6418, 0.0662], ["Se", 0.8311, 0.308, 0.0012], ["Se", 0.8296, 0.306, 0.1268], ["W", 0.3303, 0.9736, 0.0658], ["Se", 0.9989, 0.644, 0.0027], ["Se", 0.9966, 0.6402, 0.1303], ["W", 0.163, 0.1405, 0.0667], ["Se", 0.8335, 0.8083, 0.0031], ["Se", 0.8307, 0.8086, 0.131], ["W", 0.3307, 0.4765, 0.0665], ["Se", 0.9974, 0.1398, 0.0014], ["Se", 0.997, 0.1418, 0.1303], ["W", 0.4968, 0.808, 0.0662], ["Se", 0.1656, 0.4762, 0.0014], ["Se", 0.1628, 0.4743, 0.1303], ["W", 0.4984, 0.3082, 0.0657], ["Se", 0.1635, 0.9747, 0.0022], ["Se", 0.1659, 0.9757, 0.1308], ["W", 0.6649, 0.6425, 0.0661], ["Se", 0.3296, 0.3079, 0.0033], ["Se", 0.3318, 0.3087, 0.1304], ["W", 0.831, 0.9744, 0.0662], ["Se", 0.498, 0.6422, 0.002], ["Se", 0.4981, 0.6425, 0.1305], ["W", 0.6617, 0.1385, 0.0647], ["Se", 0.331, 0.8079, 0.0013], ["Se", 0.3305, 0.808, 0.1307], ["W", 0.8308, 0.4762, 0.0651], ["Se", 0.496, 0.1406, 0.0008], ["Se", 0.497, 0.1403, 0.1291], ["W", 0.9986, 0.809, 0.0674], ["Se", 0.6637, 0.4757, 0.0009], ["Se", 0.6649, 0.4755, 0.1295], ["W", 0.9995, 0.3081, 0.065], ["Se", 0.6635, 0.9721, 0.0018], ["Se", 0.6639, 0.9751, 0.1302], ["O", 0.4123, 0.3732, 0.8807], ["Al", 0.3129, 0.0882, 0.5475], ["Al", 0.7272, 0.637, 0.3186], ["Al", 0.1399, 0.4028, 0.5847], ["Al", 0.1579, 0.9498, 0.2784], ["Al", 0.2151, 0.5631, 0.6942], ["O", 0.5749, 0.667, 0.768], ["Al", 0.5489, 0.1209, 0.512], ["O", 0.86, 0.7555, 0.7297], ["Al", 0.8647, 0.2195, 0.5432], ["O", 0.2511, 0.805, 0.3384], ["O", 0.1409, 0.7897, 0.2504], ["Ca", 0.1426, 0.5564, 0.4611], ["Al", 0.4174, 0.5284, 0.7619], ["O", 0.482, 0.1951, 0.5665], ["Ca", 0.6089, 0.3861, 0.3998], ["O", 0.5426, 0.8464, 0.3871], ["Al", 0.6755, 0.1816, 0.856], ["O", 0.8226, 0.9504, 0.8054], ["O", 0.9932, 0.4033, 0.809], ["O", 0.9125, 0.3296, 0.4908], ["Ca", 0.6116, 0.6857, 0.4146], ["O", 0.0392, 0.3773, 0.3605], ["O", 0.754, 0.8498, 0.9053], ["Al", 0.2561, 0.7364, 0.2781], ["Al", 0.8701, 0.7059, 0.5485], ["Al", 0.6404, 0.4964, 0.6254], ["O", 0.3028, 0.8177, 0.4266], ["O", 0.8418, 0.4361, 0.4117], ["O", 0.7551, 0.1096, 0.8912], ["O", 0.6906, 0.1659, 0.5584], ["Al", 0.0089, 0.0677, 0.8008], ["O", 0.0139, 0.5959, 0.8829], ["O", 0.0595, 0.8503, 0.3339], ["O", 0.2975, 0.8325, 0.6196], ["O", 0.7581, 0.1369, 0.4093], ["O", 0.5436, 0.2214, 0.7493], ["Al", 0.683, 0.6856, 0.7183], ["O", 0.7119, 0.0412, 0.7116], ["O", 0.2967, 0.1354, 0.8159], ["Al", 0.1719, 0.0983, 0.4432], ["Al", 0.3728, 0.0963, 0.356], ["Al", 0.917, 0.4223, 0.3535], ["O", 0.9596, 0.1714, 0.7626], ["O", 0.7696, 0.2934, 0.3222], ["O", 0.4792, 0.7427, 0.5928], ["Al", 0.4284, 0.1031, 0.7984], ["O", 0.1966, 0.5553, 0.6222], ["Ca", 0.3418, 0.0654, 0.6768], ["Ca", 0.3395, 0.3812, 0.5004], ["O", 0.9195, 0.5464, 0.3149], ["O", 0.4641, 0.4667, 0.4272], ["O", 0.7441, 0.3568, 0.8682], ["Al", 0.3136, 0.7082, 0.586], ["O", 0.4139, 0.265, 0.3619], ["Ca", 0.4298, 0.3102, 0.2742], ["O", 0.9628, 0.3139, 0.5971], ["O", 0.8639, 0.5155, 0.7823], ["Al", 0.3643, 0.7689, 0.3727], ["Al", 0.5927, 0.8431, 0.3177], ["O", 0.0837, 0.7817, 0.7849], ["O", 0.8409, 0.6979, 0.2675], ["O", 0.5175, 0.0877, 0.3623], ["O", 0.6224, 0.3058, 0.2357], ["O", 0.5666, 0.1238, 0.6621], ["Al", 0.3672, 0.8635, 0.4867], ["O", 0.07, 0.0144, 0.246], ["Ca", 0.9435, 0.1891, 0.6767], ["O", 0.6342, 0.7181, 0.3256], ["O", 0.8292, 0.3276, 0.7023], ["Al", 0.345, 0.3911, 0.6513], ["O", 0.7278, 0.8822, 0.4573], ["O", 0.9954, 0.6998, 0.5892], ["O", 0.805, 0.6829, 0.8354], ["Ca", 0.9371, 0.4946, 0.6307], ["O", 0.1996, 0.2547, 0.418], ["O", 0.6388, 0.5124, 0.6952], ["O", 0.2396, 0.0152, 0.4041], ["O", 0.2934, 0.3981, 0.3215], ["Ca", 0.6297, 0.4724, 0.8521], ["O", 0.0871, 0.0198, 0.7505], ["O", 0.6425, 0.7569, 0.6676], ["O", 0.5029, 0.0983, 0.8543], ["O", 0.7661, 0.628, 0.387], ["O", 0.1948, 0.3024, 0.6165], ["Al", 0.3041, 0.2986, 0.8264], ["Al", 0.7832, 0.2857, 0.4486], ["O", 0.8189, 0.6051, 0.4935], ["Ca", 0.0479, 0.0676, 0.5824], ["O", 0.713, 0.0135, 0.3125], ["O", 0.3126, 0.7315, 0.7184], ["Al", 0.6194, 0.2228, 0.6065], ["Al", 0.3408, 0.3619, 0.3812], ["O", 0.3096, 0.961, 0.7596], ["Al", 0.9868, 0.7095, 0.2903], ["O", 0.2342, 0.1514, 0.5077], ["Al", 0.5832, 0.6802, 0.6085], ["Al", 0.1615, 0.8341, 0.3886], ["O", 0.9064, 0.4403, 0.2339], ["O", 0.5483, 0.9702, 0.4852], ["O", 0.1208, 0.8574, 0.6827], ["Al", 0.8745, 0.6115, 0.4314], ["O", 0.3638, 0.0048, 0.507], ["O", 0.4272, 0.782, 0.2953], ["Al", 0.7835, 0.0612, 0.7736], ["O", 0.3954, 0.2836, 0.679], ["Al", 0.1607, 0.9623, 0.7986], ["O", 0.0244, 0.945, 0.8428], ["O", 0.8973, 0.0909, 0.5297], ["Al", 0.6743, 0.1822, 0.7214], ["O", 0.3502, 0.5101, 0.6971], ["O", 0.7218, 0.6511, 0.5897], ["Al", 0.8428, 0.8463, 0.8522], ["Ca", 0.5204, 0.869, 0.6747], ["O", 0.4614, 0.3974, 0.7811], ["O", 0.997, 0.0153, 0.4381], ["O", 0.0453, 0.6939, 0.4236], ["O", 0.2756, 0.444, 0.8004], ["Al", 0.6757, 0.1248, 0.3437], ["Al", 0.9055, 0.4656, 0.8441], ["Al", 0.1439, 0.8323, 0.6157], ["O", 0.7107, 0.3974, 0.6143], ["Al", 0.9958, 0.9077, 0.7002], ["Al", 0.1847, 0.7774, 0.7314], ["Ca", 0.9814, 0.1578, 0.3806], ["O", 0.6422, 0.4593, 0.3081], ["Al", 0.7564, 0.4128, 0.2786], ["O", 0.2857, 0.5932, 0.3838], ["Al", 0.6461, 0.9652, 0.4353], ["O", 0.2775, 0.7173, 0.5218], ["Al", 0.9064, 0.6852, 0.7839], ["O", 0.7127, 0.1599, 0.7908], ["O", 0.1679, 0.5597, 0.2775], ["O", 0.1999, 0.4446, 0.523], ["O", 0.3181, 0.0777, 0.2912], ["O", 0.4833, 0.4914, 0.6082], ["Al", 0.5216, 0.3546, 0.7264], ["Al", 0.2034, 0.4849, 0.3305], ["Al", 0.8817, 0.9589, 0.4895], ["O", 0.123, 0.2226, 0.8314], ["O", 0.0932, 0.404, 0.7222], ["O", 0.9261, 0.8733, 0.5335], ["O", 0.2058, 0.0039, 0.598], ["Al", 0.9565, 0.4477, 0.7442], ["O", 0.9593, 0.9997, 0.6579], ["O", 0.6211, 0.2476, 0.4654], ["O", 0.0613, 0.5998, 0.7066], ["Al", 0.0964, 0.3378, 0.7884], ["H", 0.8959, 0.3907, 0.202], ["H", 0.6224, 0.2349, 0.2159], ["H", 0.9765, 0.9507, 0.2389], ["H", 0.0014, 0.481, 0.2475], ["H", 0.7358, 0.924, 0.9036], ["H", 0.8445, 0.168, 0.9041], ["H", 0.3762, 0.3432, 0.9149], ["H", 0.9835, 0.6363, 0.9079]]}, "structure_after_r2scan": {"lattice_angstrom": [[11.424, 0.0, 0.0], [-5.712, 9.894, 0.0], [0.0, 0.0, 25.899]], "sites_fractional": [["W", 0.2354, 0.6382, 0.0669], ["Se", 0.9026, 0.3054, 0.0019], ["Se", 0.9031, 0.3045, 0.1288], ["W", 0.4016, 0.972, 0.0669], ["Se", 0.0707, 0.6404, 0.0023], ["Se", 0.0686, 0.6378, 0.1314], ["W", 0.234, 0.137, 0.0674], ["Se", 0.9036, 0.8057, 0.0024], ["Se", 0.9024, 0.8055, 0.1317], ["W", 0.4025, 0.4733, 0.0674], ["Se", 0.0692, 0.1376, 0.0017], ["Se", 0.0687, 0.1397, 0.1312], ["W", 0.569, 0.805, 0.0672], ["Se", 0.2375, 0.4732, 0.0019], ["Se", 0.2351, 0.4716, 0.1316], ["W", 0.5702, 0.3056, 0.067], ["Se", 0.2351, 0.9716, 0.0024], ["Se", 0.2356, 0.9717, 0.132], ["W", 0.7358, 0.6396, 0.0667], ["Se", 0.4018, 0.3048, 0.004], ["Se", 0.4023, 0.3051, 0.1317], ["W", 0.9028, 0.9723, 0.0669], ["Se", 0.5686, 0.6387, 0.0024], ["Se", 0.5699, 0.6392, 0.1319], ["W", 0.7341, 0.1373, 0.0664], ["Se", 0.4026, 0.8055, 0.0025], ["Se", 0.4015, 0.805, 0.1316], ["W", 0.9029, 0.4739, 0.0659], ["Se", 0.5682, 0.1384, 0.0019], ["Se", 0.5689, 0.1376, 0.1308], ["W", 0.0695, 0.8054, 0.0674], ["Se", 0.7351, 0.4729, 0.0017], ["Se", 0.7368, 0.4739, 0.1307], ["W", 0.0714, 0.3056, 0.0659], ["Se", 0.7353, 0.9719, 0.0033], ["Se", 0.7359, 0.9721, 0.1316], ["O", 0.3938, 0.3722, 0.8802], ["Al", 0.2967, 0.0892, 0.5474], ["Al", 0.7131, 0.6439, 0.3179], ["Al", 0.1232, 0.4035, 0.5847], ["Al", 0.1517, 0.9531, 0.2765], ["Al", 0.1988, 0.5638, 0.6936], ["O", 0.5594, 0.6663, 0.7683], ["Al", 0.5327, 0.1235, 0.5114], ["O", 0.8438, 0.7562, 0.7283], ["Al", 0.8488, 0.2214, 0.5428], ["O", 0.1951, 0.7521, 0.3415], ["O", 0.1303, 0.791, 0.2507], ["Ca", 0.1222, 0.5497, 0.4612], ["Al", 0.4006, 0.5295, 0.7618], ["O", 0.4656, 0.1952, 0.5666], ["Ca", 0.597, 0.3937, 0.4], ["O", 0.5244, 0.8457, 0.3876], ["Al", 0.6545, 0.1794, 0.856], ["O", 0.8066, 0.9511, 0.8071], ["O", 0.9764, 0.4049, 0.8091], ["O", 0.8976, 0.332, 0.4904], ["Ca", 0.5923, 0.6875, 0.4142], ["O", 0.0237, 0.3825, 0.3623], ["O", 0.7456, 0.8397, 0.908], ["Al", 0.231, 0.7245, 0.2785], ["Al", 0.8521, 0.7063, 0.5482], ["Al", 0.6236, 0.4969, 0.6251], ["O", 0.2938, 0.8303, 0.4229], ["O", 0.8302, 0.4441, 0.4123], ["O", 0.7327, 0.1086, 0.8925], ["O", 0.6752, 0.1685, 0.5577], ["Al", 0.9924, 0.0681, 0.8009], ["O", 0.9861, 0.5942, 0.8834], ["O", 0.0536, 0.8604, 0.3331], ["O", 0.2807, 0.8324, 0.6175], ["O", 0.7431, 0.1408, 0.4096], ["O", 0.5275, 0.2218, 0.7486], ["Al", 0.6663, 0.6864, 0.718], ["O", 0.6951, 0.0399, 0.7118], ["O", 0.2802, 0.1366, 0.8141], ["Al", 0.1561, 0.0994, 0.4435], ["Al", 0.3607, 0.1024, 0.3579], ["Al", 0.9025, 0.4284, 0.3534], ["O", 0.942, 0.1712, 0.7627], ["O", 0.753, 0.2978, 0.3238], ["O", 0.4637, 0.7435, 0.591], ["Al", 0.4115, 0.1036, 0.7973], ["O", 0.1819, 0.5572, 0.6212], ["Ca", 0.3259, 0.066, 0.6757], ["Ca", 0.3225, 0.3821, 0.4999], ["O", 0.9045, 0.5484, 0.3129], ["O", 0.4507, 0.4686, 0.428], ["O", 0.7209, 0.3552, 0.8658], ["Al", 0.298, 0.7092, 0.5835], ["O", 0.402, 0.2704, 0.3626], ["Ca", 0.4128, 0.3114, 0.2744], ["O", 0.9462, 0.3155, 0.5969], ["O", 0.8469, 0.5149, 0.7803], ["Al", 0.3426, 0.7616, 0.3718], ["Al", 0.5734, 0.8459, 0.3186], ["O", 0.0674, 0.782, 0.7837], ["O", 0.8324, 0.7099, 0.2692], ["O", 0.5022, 0.0887, 0.3643], ["O", 0.5996, 0.3028, 0.2379], ["O", 0.551, 0.1235, 0.6617], ["Al", 0.3518, 0.8672, 0.4844], ["O", 0.0722, 0.0203, 0.2407], ["Ca", 0.9263, 0.1889, 0.6767], ["O", 0.6153, 0.7204, 0.3248], ["O", 0.8133, 0.3265, 0.7019], ["Al", 0.3287, 0.3914, 0.651], ["O", 0.7117, 0.885, 0.4567], ["O", 0.9787, 0.6995, 0.5881], ["O", 0.7917, 0.6831, 0.8338], ["Ca", 0.9194, 0.495, 0.6309], ["O", 0.186, 0.258, 0.4195], ["O", 0.6228, 0.5131, 0.6951], ["O", 0.2251, 0.0185, 0.4044], ["O", 0.2736, 0.3917, 0.322], ["Ca", 0.6113, 0.4764, 0.852], ["O", 0.0691, 0.0195, 0.7501], ["O", 0.6233, 0.7563, 0.6675], ["O", 0.482, 0.0936, 0.8532], ["O", 0.7521, 0.6344, 0.3867], ["O", 0.1782, 0.3031, 0.6163], ["Al", 0.2868, 0.2989, 0.8257], ["Al", 0.7679, 0.2909, 0.4484], ["O", 0.7936, 0.6038, 0.4937], ["Ca", 0.0323, 0.0694, 0.5816], ["O", 0.6934, 0.0156, 0.3127], ["O", 0.2967, 0.7322, 0.7177], ["Al", 0.6035, 0.2234, 0.6064], ["Al", 0.3265, 0.3651, 0.3821], ["O", 0.2934, 0.9621, 0.7581], ["Al", 0.9758, 0.7152, 0.2916], ["O", 0.217, 0.1521, 0.5082], ["Al", 0.5668, 0.681, 0.6081], ["Al", 0.1453, 0.8342, 0.3888], ["O", 0.8822, 0.4324, 0.2327], ["O", 0.533, 0.9739, 0.4847], ["O", 0.1042, 0.8574, 0.6816], ["Al", 0.8586, 0.6189, 0.4327], ["O", 0.347, 0.0065, 0.5065], ["O", 0.4045, 0.7892, 0.299], ["Al", 0.766, 0.0598, 0.7741], ["O", 0.3804, 0.2844, 0.6785], ["Al", 0.1448, 0.9626, 0.7977], ["O", 0.0108, 0.9461, 0.8424], ["O", 0.8813, 0.0927, 0.5295], ["Al", 0.6582, 0.1818, 0.7215], ["O", 0.3334, 0.5101, 0.6969], ["O", 0.7062, 0.653, 0.5903], ["Al", 0.8306, 0.8456, 0.8524], ["Ca", 0.504, 0.8702, 0.6737], ["O", 0.4439, 0.3977, 0.7805], ["O", 0.9816, 0.0185, 0.4387], ["O", 0.03, 0.7072, 0.4291], ["O", 0.259, 0.4452, 0.8002], ["Al", 0.6594, 0.1286, 0.3439], ["Al", 0.8837, 0.4642, 0.8431], ["Al", 0.1272, 0.8322, 0.6146], ["O", 0.694, 0.398, 0.6141], ["Al", 0.98, 0.9089, 0.6992], ["Al", 0.1691, 0.7783, 0.7306], ["Ca", 0.9666, 0.1648, 0.3842], ["O", 0.6288, 0.4662, 0.3074], ["Al", 0.7377, 0.4129, 0.2783], ["O", 0.2762, 0.5875, 0.3853], ["Al", 0.6295, 0.9677, 0.4346], ["O", 0.2638, 0.7188, 0.5188], ["Al", 0.8905, 0.6846, 0.782], ["O", 0.6946, 0.1582, 0.7909], ["O", 0.1557, 0.5494, 0.2749], ["O", 0.1819, 0.4445, 0.5229], ["O", 0.3099, 0.0785, 0.2929], ["O", 0.4669, 0.4923, 0.608], ["Al", 0.5058, 0.3554, 0.7262], ["Al", 0.188, 0.4822, 0.331], ["Al", 0.8645, 0.9596, 0.4895], ["O", 0.1065, 0.2231, 0.831], ["O", 0.0771, 0.4049, 0.7222], ["O", 0.91, 0.8742, 0.5332], ["O", 0.1889, 0.0043, 0.5977], ["Al", 0.9407, 0.4478, 0.7436], ["O", 0.9443, 0.0019, 0.6572], ["O", 0.6058, 0.252, 0.4652], ["O", 0.0455, 0.6003, 0.7057], ["Al", 0.0797, 0.3389, 0.7887], ["H", 0.8726, 0.3759, 0.2029], ["H", 0.5977, 0.2335, 0.2163], ["H", 0.9773, 0.9609, 0.2343], ["H", 0.9765, 0.4725, 0.2458], ["H", 0.7175, 0.9068, 0.9069], ["H", 0.8147, 0.1671, 0.9107], ["H", 0.3631, 0.3329, 0.9138], ["H", 0.9604, 0.6545, 0.8983]]}, "definitions": "The barrier for holes is the channel's valence edge less the insulator's, and that for electrons is the insulator's conduction edge less the channel's. By our own rule, the glass's valence edge passes over one filled level for every 20 anions, which in oxides usually puts it 0.2 to 0.7 eV under the highest, and with nitrogen can put it further. Its conduction edge passes over up to as many empty levels that are spread over fewer than ten atoms.", "run_times": ["r²SCAN and HSE06 on the channel in our DFT code, 2 runs (3 to 12 atoms): 24 to 45 s each on 16 vCPUs (AMD EPYC, Intel Xeon).", "melt, quench and vibrations of the glass with PET-MAD, 6 runs (120 atoms): 2,624 to 3,227 s each on 4 vCPUs (AMD EPYC).", "r²SCAN relaxation of the glass in our DFT code, 6 runs (120 atoms): 98 to 275 s each on 16 vCPUs (AMD EPYC).", "levels of the glass in our DFT code, once with HSE06 and twice with dielectric-dependent PBE0, 6 runs (120 atoms): 168 to 495 s each on 16 vCPUs (AMD EPYC, Intel Xeon).", "melt and quench of the film with PET-MAD, 16 runs (156 atoms): 1,001 to 3,223 s each on 4 vCPUs (AMD EPYC, Intel Xeon).", "relaxation of the sheet on the film with PET-MAD and D3, 16 runs (192 atoms): 408 to 915 s each on 4 vCPUs (AMD EPYC, Intel Xeon).", "r²SCAN+rVV10 relaxation of the stack in our DFT code, 16 runs (192 atoms): 63 to 142 s each on 16 vCPUs (AMD EPYC, Intel Xeon)."]}